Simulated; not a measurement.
{"material": "amorphous Mo₅₀Ni₅₀", "nominal_atomic_percent": {"Mo": 50.0, "Ni": 50.0}, "how_its_cells_were_made": "The learned potential PET-MAD-S 1.6 cooled 6 melts of about 100 atoms (starting temperature 1800 to 2000 K) at 14 to 44 K/ps, with its pressure corrected to DFT's, to 45% of their starting temperature, and then to 300 K in a few ps. VASP, in r²SCAN at one k-point, without spin, then relaxed each glass's atoms and volume at 0 K. So fast a quench leaves more disorder than a real glass has, and the composition may really crystallise or unmix.", "cell": "Number 5 of 6. One cell's values scatter about the glass's.", "atoms_in_the_cell": {"Mo": 50, "Ni": 50}, "structure": {"method": "A learned potential's quench, relaxed in r²SCAN by VASP.", "cubic_cell_side_angstrom": 10.976, "positions_angstrom": {"Mo": [[1.39, 5.06, 2.39], [0.51, 4.77, 6.86], [1.77, 2.76, 9.11], [9.66, 7.73, 5.06], [8.01, 8.2, 6.88], [5.49, 0.13, 4.51], [5.81, 4.5, 8.04], [2.07, 5.53, 10.65], [3.94, 8.86, 2.71], [9.71, 5.14, 4.44], [2.95, 4.67, 7.74], [0.34, 7.49, 10.11], [8.86, 10.61, 0.47], [5.25, 9.77, 9.64], [3.24, 2.14, 4.9], [3.97, 1.09, 2.38], [6.92, 4.17, 5.64], [6.54, 8.76, 4.51], [0.14, 0.6, 9.45], [3.51, 10.15, 0.57], [6.64, 0.81, 0.08], [5.52, 6.68, 6.62], [4.64, 6.23, 4.22], [3.97, 8.69, 5.31], [1.38, 8.93, 6.09], [8.53, 5.63, 7.14], [5.83, 5.51, 0.09], [8.32, 5.92, 1.91], [8.51, 8.45, 2.71], [10.15, 3.73, 2.29], [10.55, 5.0, 9.18], [0.78, 8.97, 3.63], [8.09, 5.18, 9.98], [5.99, 0.94, 8.39], [9.25, 2.63, 10.45], [3.75, 6.14, 1.66], [3.68, 0.09, 6.6], [1.51, 2.15, 2.62], [3.64, 8.46, 7.89], [7.58, 7.99, 0.15], [6.19, 9.79, 1.7], [7.64, 0.03, 6.62], [9.55, 10.16, 4.93], [7.58, 3.55, 1.13], [2.94, 3.36, 0.77], [7.35, 6.35, 4.39], [2.92, 10.91, 9.06], [0.9, 0.76, 4.83], [7.97, 3.01, 7.92], [6.43, 7.29, 8.91]], "Ni": [[1.13, 0.25, 7.24], [2.85, 6.6, 6.15], [1.09, 9.22, 8.57], [2.37, 4.72, 4.83], [1.67, 10.66, 2.17], [7.6, 9.66, 8.97], [7.89, 10.8, 3.33], [1.57, 2.51, 6.64], [4.95, 7.9, 0.24], [9.01, 7.32, 9.04], [10.44, 2.67, 8.1], [2.75, 8.21, 10.18], [8.73, 1.58, 1.92], [5.98, 4.86, 2.63], [4.44, 4.21, 5.83], [2.39, 7.07, 3.7], [8.72, 0.73, 8.87], [0.99, 9.87, 0.02], [1.82, 6.77, 8.32], [4.28, 1.56, 10.36], [0.54, 3.57, 0.26], [1.71, 7.75, 1.43], [9.42, 3.27, 5.92], [5.63, 2.04, 6.26], [10.47, 5.78, 0.63], [4.1, 6.33, 9.23], [5.55, 2.87, 3.98], [4.18, 3.93, 9.8], [5.24, 2.99, 1.18], [9.86, 9.39, 9.74], [7.97, 3.51, 3.52], [10.26, 10.65, 2.57], [6.43, 3.04, 9.97], [2.89, 10.58, 4.2], [10.3, 8.47, 1.12], [5.8, 9.43, 7.07], [9.78, 1.76, 4.0], [2.02, 1.17, 0.21], [6.11, 7.27, 2.26], [3.88, 2.31, 7.86], [7.59, 1.68, 4.92], [0.73, 6.48, 5.13], [9.93, 1.07, 6.52], [10.69, 6.82, 2.85], [0.53, 3.35, 4.6], [9.97, 9.78, 7.4], [3.71, 3.89, 3.03], [10.83, 1.25, 0.9], [10.7, 7.25, 7.33], [6.47, 1.42, 2.48]]}}, "density": {"method": "The volume that VASP's r²SCAN gave after the learned potential's quench.", "known_error": "Against 31 measured amorphous metals it was 3% high on average, and its root-mean-square error in a change was 9%.", "g_per_cm3": 9.71}, "resistivity": {"method": "Calculated by the Kubo–Greenwood formula, in r²SCAN without spin, by our plane-wave PAW DFT code, at 500 eV on a shifted 3×3×3 mesh. The formula's delta function is broadened to a half-width of 0.1 eV at 1/e of its height. The conductivity is averaged over the axes. The structure is VASP's relaxed one, with no thermal motion, so the temperature enters only by the Fermi function. Spin–orbit coupling, localisation beyond the cell, and a real sample's impurities, voids and surfaces are left out.", "known_error": "It narrowly missed our bar on 93 measured amorphous metals with under 40% of Mn, Fe and Co. It was about 10% low on average, and the root-mean-square error of the logarithm was 26% (32% among films), against 53% for one constant. By a split made afterwards, the 71 that are based on transition metals give 21% against 28%, with 83% of clearly different pairs in the right order, where our bar is 85%. All ten that measure over 300 µΩ cm came out at 0.4 to 0.7 of that. Only one of the 93 held nitrogen, and none was a boride or phosphide of an early transition metal.", "at_300_k_microohm_cm": 120.0, "at_other_broadenings_microohm_cm": {"0.05 eV": 117.0, "0.2 eV": 116.0, "0.4 eV": 113.0}, "notes_on_the_results": {"cautions": ["Among the checked alloys that were calculated at 100 to 200 µΩ cm, one constant did as well as this method (22%), so a small difference from another such alloy may not be real."]}}, "density_of_states": {"method": "Our sums over the same levels, in r²SCAN without spin, by our plane-wave PAW DFT code, each broadened by exp(−x²/s²) with s = 0.15 eV, and counting both spins.", "known_error": "It wasn't checked against measurements. A measured Sommerfeld coefficient is larger than the bare one, by the electrons' coupling to vibrations and spins.", "at_the_fermi_level_per_ev_and_atom": 0.9}, "run_times": ["r²SCAN ground state and Kubo–Greenwood sums in our DFT code (100 atoms): 302 s on 16 vCPUs (AMD EPYC)."]}